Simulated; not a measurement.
{"formula": "LaB2C2", "space_group": "I4/mcm", "property": "optical response and colour of a metal", "method": {"name": "r²SCAN", "program": "dft", "known_error": "In our tests on 21 metals, its reflectance near 633 nm missed the measured one by 4 percentage points in the median, but by 19 to 28 in copper, TiN and AuAl₂, and in an earlier test by 38 in VN."}, "notes": ["The spectrum is that of independent particles, without local fields or spin–orbit coupling. The free electrons' damping isn't calculated, but taken as 0.1 eV. The transitions between bands are smeared by 0.1 eV, and their lifetimes, which would smooth peaks and dips, are left out.", "A reflectance is a flat surface's at normal incidence, and the colour is that of its mirror reflection in daylight. They and ε are means over polarisations. The film is free-standing and has that mean ε, and the sunlight is AM1.5G. The sphere is far smaller than the wavelength, and a value for a range is a mean over photon energy. The dip is the lowest clear local minimum from 390 to 750 nm, and its place is only rough.", "r²SCAN misplaces the f levels of La, so the transitions from or to them are unreliable.", "The lowest plasmon is taken as the first energy at which ε₁ rises through zero with an ε₂ under 2, or under 5 if that zero is sharp. The strongest peak of energy loss can lie far higher."], "structure": {"cell": {"a": 5.388, "c": 8.008}, "sites": [["La", "4a", 0, 0, 0.25], ["B", "8h", 0.1378, 0.6378, 0], ["C", "8h", 0.3389, 0.8389, 0]], "relaxed_in": "r²SCAN", "starting_structure": "a calculated one from the Alexandria database"}, "values": {"unscreened_plasma_energy_of_free_electrons_eV": 4.69, "least_unscreened_plasma_energy_over_polarisations_eV": 3.87, "polarisation_of_plasmon_and_onset": "across c", "lowest_plasmon_eV": 1.6, "interband_onset_eV": null, "width_of_clear_window_above_plasmon_eV": 0.0, "reflectance_percent": {"450 nm": 29, "550 nm": 27, "633 nm": 27, "650 nm": 26}, "permittivity_at_633_nm": {"ε1": 4.7, "ε2": 6.2}, "dip_in_reflectance": {"wavelength_nm": 530, "reflectance_percent": 25}, "interband_ε2": {"0.5 eV": 2.4, "0.75 eV": 0.79, "1 eV": 0.52, "1.25 eV": 0.81, "1.5 eV": 2.0, "2 eV": 6.1, "3 eV": 6.2, "5 eV": 5.6}, "colour_CIELAB": {"L*": 59, "a*": 3, "b*": -2, "C*": 4}, "sunlight_absorbed_by_an_opaque_piece_percent": 55, "daylight_through_a_10_nm_film_percent": 53, "width_of_hyperbolic_range_eV": 0.32, "absorption_of_a_small_sphere_in_water_um2_per_um3": {"400 to 700 nm": 16, "700 to 1350 nm": 19}, "mean_interband_ε2_from_800_to_2500_nm": 1.0}, "ground_state": {"method": "r²SCAN", "program": "dft", "energy_above_hull_meV_per_atom": 0, "magnetic_order": "none"}, "notes_on_the_results": {"notes": ["The free electrons' plasma energy is 4.69 eV (5.0 across c and 3.9 along c). The plasmon is given for light polarised across c, where the crystal conducts best. With the transitions between bands, the lowest plasmon lies at 1.60 eV, where that polarisation's ε₁ rises through zero and ε₂, with the free electrons' part, is 1.8. By axis, the lowest plasmons are: 1.60 eV across c and 1.13 eV along c.", "Up to 8 eV, the mean ε₂ of the transitions between bands has local peaks of 6.8 at 2.7 eV, 6.7 at 3.6 eV, 6.4 at 4.5 eV and 7.8 at 6.9 eV. For light polarised across c, the ε₂ of the transitions between bands is already over 1 at 0.3 eV, the lowest energy that is looked at, so no onset is given. But it falls under 1 higher up. Counting only energies below 5 eV, it stays there longest from 0.71 eV, and that stretch ends at 1.56 eV. It is over 1 at the plasmon, so no clear window, in which it would stay under 1, opens there.", "At 633 nm, by axis, ε is 3.6 + 4.9i across c and 7.0 + 8.8i along c. Depending on the polarisation, it reflects 23% across c and 34% along c, a contrast of 10 points by the unrounded values.", "Between 0.5 and 5 eV, a small sphere of it in water absorbs with its most prominent peak at 1.44 eV, where its cross-section for each volume is 63 μm² per μm³ and ε is −3.4 + 1.7i for the polarisation that absorbs most. The sphere's plasmon needs ε₁ near −3.5 and a small ε₂.", "From 1.20 eV to 1.52 eV the crystal is hyperbolic: ε₁ is negative for one polarisation and positive for another, and in both larger in size than ε₂. The loss matters least at 1.36 eV, where ε is −5.3 + 1.8i across c and 5.8 + 2.6i along c. Its lower end is set by the positive ε₁, and just beyond it ε is 1.6 + 1.7i along c. Its upper end is set by the negative ε₁, and just beyond it ε is −1.4 + 1.6i across c."]}, "run_times": {"this_property": ["r²SCAN single point with independent-particle optics (10 atoms, 8×8×8 k-mesh, 89 bands, k·p interpolation between the k-points): 54 s on 4 vCPUs (AMD EPYC)."]}}